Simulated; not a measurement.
{"series": "Core levels after a step on bare InP(110): TiL₄ dissociates at its bond to L", "what_changes": "the ligand L", "about": "These values are gathered from the members' own records, and the series may have further members that aren't given here. A pair of members is compared in the methods that have both. The methods disagree on it if two put it in opposite orders, each by more than any stated margin, and it's otherwise too close to tell if one is within that margin. Signs are counted likewise. A percentage is null where the mean size is within the margin. Agreement between methods doesn't show that they're right.", "quantities": [{"quantity": "Ti 2p3/2 binding energy from the clean face's vacuum level, in eV", "methods_and_checks": ["Plane-wave PAW DFT in VASP 6.6.1, as the difference of total energies with and without a core hole, corrected on a surface for the hole's periodic images. Each functional takes the same structure, which r²SCAN+rVV10 in our DFT code relaxed, mostly from a learned potential's proposal. Each element's binding energies are tied to one measured line, so the functionals' agreement on their size shows little, and it's their changes between members that test them. The runs have a frozen core, and on our test molecules r²SCAN's 2p shifts of Al, Si, P and S were on average 6 to 7% larger than all-electron PySCF's, by up to 0.6 eV, and some metals' were off by as large a share or more. A small shift whose initial- and final-state parts nearly cancel can be off by a larger one. A member with unlike atoms of an element gives the sort that its note names. Unless the quantity names an element, that atom can be of another element from one member to the next, as the one that binds comes first. Outside metals each face has its own zero, its vacuum level, so a change of binding energy between faces includes that of their potentials, and spectra wouldn't show it as it stands. Members can differ in their site and coverage, and their own records have the known errors."], "members": [{"member": "Cl", "note": "2p3/2 of Ti in Cl3Ti, bonded to 3 Cl, and to P of the surface; its own record has a doubt; its sort is unchecked against measurements. Its energy was slow to settle, probably as electrons drifted into a level that the hole pulls down, so every functional's value may include some or all of that transfer.", "r²SCAN": 461.39, "HSE06": 461.5, "PBEsol": 461.06}, {"member": "NMe₂", "note": "2p3/2 of Ti in C6H18N3Ti, bonded to 3 N, and to P of the surface; its own record has a doubt; its sort is unchecked against measurements. Its energy was slow to settle, probably as electrons drifted into a level that the hole pulls down, so every functional's value may include some or all of that transfer.", "r²SCAN": 460.8, "HSE06": 460.8, "PBEsol": 460.52}], "agreement": {"margin": 0.1, "all methods": {"on_each_member's_sign": {"agree": 2, "disagree": 0}, "on_each_pair's_order": {"agree": 1, "disagree": 0}}, "HSE06 against r²SCAN": {"on_each_member's_sign": {"agree": 2, "disagree": 0}, "on_each_pair's_order": {"agree": 1, "disagree": 0}, "mean_difference": 0.055, "mean_absolute_difference_as_percent_of_the_mean_size": 0.0, "mean_absolute_difference_in_changes_between_members_as_percent_of_their_mean_size": 18.6}, "PBEsol against r²SCAN": {"on_each_member's_sign": {"agree": 2, "disagree": 0}, "on_each_pair's_order": {"agree": 1, "disagree": 0}, "mean_difference": -0.305, "mean_absolute_difference_as_percent_of_the_mean_size": 0.1, "mean_absolute_difference_in_changes_between_members_as_percent_of_their_mean_size": 8.5}}}, {"quantity": "shift from the substrate's own line, of a surface atom that the species has changed, in eV", "methods_and_checks": ["Plane-wave PAW DFT in VASP 6.6.1, as the difference of total energies with and without a core hole, corrected on a surface for the hole's periodic images. Each functional takes the same structure, which r²SCAN+rVV10 in our DFT code relaxed, mostly from a learned potential's proposal. Each element's binding energies are tied to one measured line, so the functionals' agreement on their size shows little, and it's their changes between members that test them. The runs have a frozen core, and on our test molecules r²SCAN's 2p shifts of Al, Si, P and S were on average 6 to 7% larger than all-electron PySCF's, by up to 0.6 eV, and some metals' were off by as large a share or more. A small shift whose initial- and final-state parts nearly cancel can be off by a larger one. A member with unlike atoms of an element gives the sort that its note names. Unless the quantity names an element, that atom can be of another element from one member to the next, as the one that binds comes first. Outside metals each face has its own zero, its vacuum level, so a change of binding energy between faces includes that of their potentials, and spectra wouldn't show it as it stands. Members can differ in their site and coverage, and their own records have the known errors."], "members": [{"member": "Cl", "note": "3d5/2 of surface In bonded to 3 P, and to Cl of the species; its sort is unchecked against measurements", "r²SCAN": 0.08, "HSE06": 0.09, "PBEsol": 0.06}, {"member": "NMe₂", "note": "3d5/2 of surface In bonded to 3 P, and to N of the species; the mean of 1 at -0.29 and 1 at -0.03 in r²SCAN; its sort is unchecked against measurements", "r²SCAN": -0.16, "HSE06": -0.14, "PBEsol": -0.16}], "agreement": {"margin": 0.1, "all methods": {"on_each_member's_sign": {"agree": 1, "disagree": 0, "too_close_to_tell": 1}, "on_each_pair's_order": {"agree": 1, "disagree": 0}}, "HSE06 against r²SCAN": {"on_each_member's_sign": {"agree": 1, "disagree": 0, "too_close_to_tell": 1}, "on_each_pair's_order": {"agree": 1, "disagree": 0}, "mean_difference": 0.015, "mean_absolute_difference_as_percent_of_the_mean_size": 12.5, "mean_absolute_difference_in_changes_between_members_as_percent_of_their_mean_size": 4.2}, "PBEsol against r²SCAN": {"on_each_member's_sign": {"agree": 1, "disagree": 0, "too_close_to_tell": 1}, "on_each_pair's_order": {"agree": 1, "disagree": 0}, "mean_difference": -0.01, "mean_absolute_difference_as_percent_of_the_mean_size": 8.3, "mean_absolute_difference_in_changes_between_members_as_percent_of_their_mean_size": 8.3}}}]}